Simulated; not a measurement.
{"formula": "SrIrPdGa2", "space_group": "P4/nmm", "property": "relaxed structure and formation energy", "method": {"name": "r²SCAN", "program": "our DFT code", "known_error": "On alloys and other crystals with few anions or none in our tests, it missed measured formation enthalpies by 0.05 eV per atom and volumes by 1.5% on average. Its competing phases and elements may have used any of our builds. Put on one zero, their energies agreed within 0.13 meV per atom in nine of ten, but about one magnetic run in fifty ended in another state."}, "notes": ["A learned potential took the relaxation's first steps, and DFT finished it. No distortion of lower symmetry was looked for, except any that an order of spins or orbitals brings, so the crystal may be unstable against one.", "The values with spin–orbit coupling rest on a further run, with no atom moved. All the others leave it out. In our tests on six compounds, our DFT code and VASP differed by 0.01 eV per atom on average in the coupling's effect on the formation energy.", "The hull is built from a list of measured and predicted phases of these elements, in the same method. Most of those were relaxed by a learned potential and then loosely by DFT, which in a few left the potential's cell as it was.", "In our tests the cohesive energies of 22 transition metals missed by 0.4 eV per atom on average, and a compound carries its elements' errors in proportion.", "The states at the Fermi level are averaged over about 0.1 eV.", "A label such as Ga1 counts that element's sites, in the structure's order.", "Our list of phases has no other structure of this formula, so none was compared."], "values": {"formation_energy_eV_per_atom": -0.689, "energy_above_hull_meV_per_atom": 33, "cohesive_energy_eV_per_atom": 4.43, "band_gap_eV": 0.0, "states_at_fermi_level_per_eV_per_atom": 0.41, "unenhanced_sommerfeld_coefficient_mJ_per_K2_per_mol_of_atoms": 0.96, "density_g_per_cm3": 8.96, "volume_Å3_per_atom": 19.49, "magnetic_order": "none", "formation_energy_with_spin_orbit_eV_per_atom": -0.676, "band_gap_with_spin_orbit_eV": 0.0, "states_at_fermi_level_with_spin_orbit_per_eV_per_atom": 0.4, "dimensions_of_bonding": 3, "is_polar": false, "nearest_neighbours_Å": {"Ir–Ga": 2.49, "Pd–Ga": 2.54, "Sr–Ir": 3.26}, "neighbours": {"Sr": "4 Ir at 3.26 Å, 8 Ga (4 at 3.31 and 4 at 3.47 Å) and 4 Pd at 3.38 Å", "Ir": "4 Ga at 2.49 Å, 4 Ir at 3.08 Å and 4 Sr at 3.26 Å [distorted cuboctahedron]", "Pd": "5 Ga (4 at 2.54 and 1 at 2.61 Å) and 4 Sr at 3.38 Å", "Ga1": "4 Pd at 2.54 Å, 4 Ga at 3.08 Å and 4 Sr at 3.47 Å", "Ga2": "4 Ir at 2.49 Å, 1 Pd at 2.61 Å and 4 Sr at 3.31 Å"}, "lowest_mixture_of_other_formulas": [{"formula": "SrIr2Ga2", "space_group": "Fddd", "share_of_atoms": 0.5, "formation_energy_eV_per_atom": -0.674, "structure_is_by_analogy": true}, {"formula": "SrPd3Ga2", "space_group": "P6/mmm", "share_of_atoms": 0.4, "formation_energy_eV_per_atom": -0.812, "structure_is_from": "OQMD"}, {"formula": "SrGa2", "space_group": "P6/mmm", "share_of_atoms": 0.1, "formation_energy_eV_per_atom": -0.602, "structure_is_from": "the Materials Project"}], "energy_above_that_mixture_meV_per_atom": 33}, "structure": {"origin_choice": 2, "cell": {"a": 4.361, "c": 10.248}, "sites": [["Sr", "2c", 0.25, 0.25, 0.2365], ["Ir", "2a", 0.75, 0.25, 0], ["Pd", "2c", 0.25, 0.25, 0.6277], ["Ga", "2b", 0.75, 0.25, 0.5], ["Ga", "2c", 0.25, 0.25, 0.8819]], "relaxed_in": "r²SCAN", "before_relaxation": {"source": "a calculated one from the Open Quantum Materials Database", "space_group": "P4/nmm", "origin_choice": 2, "cell": {"a": 4.4, "c": 10.338}, "sites": [["Sr", "2c", 0.25, 0.25, 0.2373], ["Ir", "2a", 0.75, 0.25, 0], ["Pd", "2c", 0.25, 0.25, 0.6293], ["Ga", "2b", 0.75, 0.25, 0.5], ["Ga", "2c", 0.25, 0.25, 0.881]]}}, "notes_on_the_results": {"notes": ["The formation energy is relative to fcc Sr (ferromagnetic in r²SCAN, unlike the real metal; the moments lower that metal by about 8 meV per Sr atom), fcc Ir, fcc Pd (ferromagnetic in r²SCAN, unlike the real metal; the moments lower that metal by about 10 meV per Pd atom) and α-Ga.", "No lower state came from starting with parallel spins."]}, "run_times": {"relaxation_and_ground_state": ["The learned potential PET-MAD, first guess at the structure, which DFT may not use (10 atoms): 12 s on 4 vCPUs (AMD EPYC).", "Our DFT code, r²SCAN single point, 5 runs (10 atoms): from 10 s (192 k-points, light settings) to 20 s (432 k-points) on 4 vCPUs (AMD EPYC), summing to 81 s.", "Our DFT code, r²SCAN relaxation (10 atoms, 196 k-points, 5 steps): 23 s on 4 vCPUs (AMD EPYC).", "Our DFT code, r²SCAN single point with band energies (10 atoms, 256 k-points, bands at 115 k-points): 12 s on 16 vCPUs (AMD EPYC).", "Our DFT code, r²SCAN single point with density of states (10 atoms, 147 k-points, 1,176-point k-mesh for the density of states): 9 s on 16 vCPUs (AMD EPYC).", "Our DFT code, r²SCAN+SOC single point with density of states (10 atoms, 147 k-points, 1,176-point k-mesh for the density of states): 36 s on 16 vCPUs (AMD EPYC).", "Together these used 23 vCPU-minutes."]}}